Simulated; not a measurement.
{"material": "amorphous Ca₀.₆Be₀.₄O₁ on GaN", "family": "amorphous insulators on GaN and silicon carbide", "design": {"channel": "GaN", "host": "Ca", "guest": "Be", "share": 0.4, "nitrogen": 0}, "what": "one cell of amorphous Ca₀.₆Be₀.₄O₁", "formula": "Be25Ca38O63", "method": "Quenched from the melt with the learned potential PET-MAD, which also gave the vibrations, and relaxed with its cell in r²SCAN (our DFT code). The gap with vibrations is from one snapshot, so its difference from the gap at rest is noisy. A gap is at Γ. It passes over one filled level for every 20 anions, and up to as many empty ones that are spread over fewer than ten atoms. The optical permittivity is from r²SCAN in VASP.", "check_against_measurements": {"summary": "Barriers for holes were compared with 18 photoemission values from three groups, mostly of simple oxides on GaN. A change of insulator within one group's values was 0.63 eV off, against 1.03 eV for predicting no change, but among the metal oxides alone it was hardly better than predicting no change. Barriers for electrons failed the same check (1.6 eV off, no better than no change), and oxynitrides, the interface's own dipole and the other properties are unchecked.", "properties": {"barrier for holes": {"bar": "missed, with an error in a change of 0.63 eV, where 0.5 was allowed and predicting no change gives 1.03", "least_change_taken_as_resolved": "0.65 eV"}}, "failed": {"barrier for electrons": "an error in a change of 1.63 eV, against a bar of 0.50 and 1.60 for predicting no change"}}, "known_limit": "Against 12 measured cases on GaN and SiC, ten of this method's conduction edges were within about 0.8 eV, as often high as low. MgO's was about 3 eV too low, and that of an oxide of Al and Ti 1.5 eV too high. So a change in the barrier for electrons between insulators was no better than predicting none.", "caveats": ["By our own rule, a cell is partly crystallised if its cations' strongest Bragg peak is over half a perfect crystal's. Glassy ones have 0.15 to 0.4 of it, and some lie between.", "The hybrid's gaps of these glasses can miss those of real films by about 2 eV either way. Silica's is 9.9 eV against a measured 8.9 (Afanas'ev and Stesmans, 2000), and MgO's barriers on GaN are 2.3 eV for holes and 0.1 for electrons, against a measured 1.2 and 2.8 (Supardan and colleagues, 2019)."], "quench_ps": 13.8, "partly_crystallised": false, "density_g_cm3": 2.838, "optical_permittivity_zz": 3.09, "gap_ev": {"r2scan": 3.73, "hse06": 4.749, "dielectric_dependent_pbe0": 6.143, "dielectric_dependent_pbe0_with_vibrations": 5.891}, "cations": {"Be": {"anions_around": 3.32, "median_bond_angstrom": 1.571}, "Ca": {"anions_around": 5.921, "median_bond_angstrom": 2.372}}, "largest_force_left_ev_angstrom": 0.048, "structure_from_learned_potential": {"lattice_angstrom": [[11.794, 0.0, 0.0], [0.0, 11.794, 0.0], [0.0, 0.0, 11.794]], "sites_fractional": [["Ca", 0.3217, 0.6392, 0.7117], ["O", 0.481, 0.2093, 0.9133], ["Ca", 0.5796, 0.5788, 0.6884], ["O", 0.1347, 0.5196, 0.0385], ["Ca", 0.4739, 0.7039, 0.3793], ["Ca", 0.1391, 0.6788, 0.92], ["Ca", 0.5776, 0.3566, 0.8236], ["Be", 0.3518, 0.2131, 0.9255], ["Be", 0.9289, 0.5786, 0.4405], ["O", 0.2774, 0.1308, 0.8497], ["O", 0.1196, 0.1161, 0.6729], ["O", 0.6301, 0.5725, 0.1394], ["Ca", 0.3636, 0.3488, 0.5995], ["Be", 0.8353, 0.038, 0.4677], ["O", 0.9455, 0.4601, 0.6844], ["Be", 0.2326, 0.1816, 0.7095], ["O", 0.1459, 0.203, 0.2085], ["Ca", 0.7445, 0.8249, 0.3736], ["O", 0.3862, 0.0302, 0.1093], ["Be", 0.9979, 0.3761, 0.3411], ["O", 0.8171, 0.6478, 0.4705], ["O", 0.8168, 0.1846, 0.8684], ["O", 0.3429, 0.1609, 0.6165], ["Be", 0.0607, 0.4196, 0.9958], ["O", 0.7626, 0.7177, 0.0028], ["O", 0.836, 0.511, 0.0958], ["Be", 0.9327, 0.7633, 0.2493], ["O", 0.6171, 0.7536, 0.5014], ["O", 0.2056, 0.3157, 0.7056], ["O", 0.8088, 0.9259, 0.5283], ["O", 0.1147, 0.418, 0.2694], ["Be", 0.2623, 0.9279, 0.3853], ["Ca", 0.8164, 0.3049, 0.0828], ["O", 0.8308, 0.2681, 0.655], ["Ca", 0.6054, 0.1641, 0.55], ["O", 0.4611, 0.4818, 0.0459], ["Be", 0.0218, 0.5106, 0.796], ["Ca", 0.7737, 0.8758, 0.1211], ["O", 0.5095, 0.3089, 0.4761], ["O", 0.7996, 0.8012, 0.7143], ["O", 0.6098, 0.554, 0.4224], ["O", 0.7218, 0.4573, 0.7303], ["Be", 0.4566, 0.2398, 0.3801], ["O", 0.9385, 0.2751, 0.2694], ["Ca", 0.7945, 0.5303, 0.9042], ["Ca", 0.9409, 0.6599, 0.6527], ["O", 0.4229, 0.2933, 0.2635], ["Ca", 0.8853, 0.8023, 0.88], ["Ca", 0.2082, 0.628, 0.3924], ["O", 0.8082, 0.9749, 0.9592], ["Ca", 0.6427, 0.8757, 0.6404], ["O", 0.4027, 0.5835, 0.2428], ["Be", 0.4906, 0.5961, 0.1385], ["O", 0.1535, 0.9781, 0.3334], ["Be", 0.8777, 0.0746, 0.9084], ["Ca", 0.4515, 0.4557, 0.3739], ["Ca", 0.0057, 0.0752, 0.249], ["Ca", 0.1263, 0.9423, 0.7368], ["O", 0.8216, 0.6964, 0.2205], ["O", 0.327, 0.8326, 0.3249], ["O", 0.9112, 0.471, 0.3683], ["O", 0.4743, 0.7119, 0.0629], ["O", 0.3488, 0.6652, 0.5187], ["Ca", 0.1115, 0.4499, 0.5925], ["Be", 0.4345, 0.8461, 0.7926], ["O", 0.9595, 0.074, 0.4498], ["O", 0.2927, 0.2998, 0.0019], ["Be", 0.1679, 0.3778, 0.3842], ["Ca", 0.4459, 0.8675, 0.1723], ["O", 0.0532, 0.7174, 0.2625], ["O", 0.4293, 0.4671, 0.7344], ["O", 0.0964, 0.9996, 0.0822], ["Ca", 0.5151, 0.2859, 0.0881], ["Ca", 0.4524, 0.0873, 0.7591], ["Ca", 0.6462, 0.0949, 0.9448], ["Be", 0.3918, 0.0658, 0.5249], ["Be", 0.6851, 0.6431, 0.4777], ["Be", 0.8722, 0.869, 0.6293], ["O", 0.0651, 0.8591, 0.9038], ["O", 0.342, 0.6187, 0.9096], ["O", 0.5071, 0.7546, 0.7331], ["O", 0.4957, 0.9281, 0.8748], ["Ca", 0.0049, 0.2405, 0.7649], ["O", 0.7399, 0.1167, 0.4256], ["O", 0.0699, 0.317, 0.4499], ["Be", 0.0486, 0.9709, 0.9665], ["Ca", 0.3875, 0.8435, 0.5745], ["O", 0.6247, 0.8956, 0.2411], ["Be", 0.4553, 0.5553, 0.9338], ["Ca", 0.8793, 0.2513, 0.4601], ["O", 0.1472, 0.5663, 0.749], ["O", 0.9559, 0.6208, 0.8479], ["Ca", 0.3091, 0.1264, 0.2422], ["Ca", 0.7447, 0.523, 0.291], ["O", 0.2858, 0.9801, 0.5012], ["O", 0.906, 0.8908, 0.272], ["O", 0.2681, 0.7914, 0.039], ["O", 0.0176, 0.3252, 0.0725], ["O", 0.663, 0.3834, 0.9946], ["O", 0.5824, 0.5675, 0.896], ["O", 0.3091, 0.8563, 0.7572], ["O", 0.6707, 0.1686, 0.1214], ["Be", 0.0559, 0.2974, 0.1969], ["Be", 0.7641, 0.6301, 0.1072], ["Be", 0.7604, 0.207, 0.7512], ["O", 0.0442, 0.4002, 0.871], ["Ca", 0.1363, 0.1808, 0.0137], ["O", 0.2644, 0.4349, 0.446], ["Ca", 0.5954, 0.7558, 0.9224], ["Ca", 0.2844, 0.4364, 0.1405], ["O", 0.4434, 0.112, 0.3978], ["O", 0.0, 0.8501, 0.627], ["O", 0.6349, 0.1753, 0.739], ["O", 0.501, 0.9995, 0.5903], ["Be", 0.8286, 0.401, 0.6845], ["Be", 0.6009, 0.4955, 0.0273], ["O", 0.0075, 0.0762, 0.8944], ["Ca", 0.246, 0.428, 0.8531], ["Be", 0.3564, 0.7067, 0.0079], ["Ca", 0.6165, 0.0818, 0.2777], ["Ca", 0.0159, 0.8813, 0.4399], ["Ca", 0.3068, 0.9593, 0.9544], ["Ca", 0.0009, 0.5489, 0.1782], ["Ca", 0.1445, 0.1284, 0.4929], ["Ca", 0.1655, 0.852, 0.1834], ["O", 0.0441, 0.6106, 0.4929]]}, "structure_after_r2scan": {"lattice_angstrom": [[11.757, -0.484, 0.095], [-0.484, 11.551, 0.398], [0.095, 0.398, 11.909]], "sites_fractional": [["Ca", 0.3562, 0.6145, 0.7301], ["O", 0.4795, 0.2012, 0.9065], ["Ca", 0.6259, 0.6242, 0.711], ["O", 0.1188, 0.4662, 0.0409], ["Ca", 0.4669, 0.5918, 0.471], ["Ca", 0.1535, 0.6941, 0.8891], ["Ca", 0.5889, 0.3706, 0.8132], ["Be", 0.3486, 0.2009, 0.9107], ["Be", 0.9568, 0.602, 0.4382], ["O", 0.2719, 0.1196, 0.8396], ["O", 0.1088, 0.1354, 0.6835], ["O", 0.6533, 0.5736, 0.1409], ["Ca", 0.3922, 0.3405, 0.5934], ["Be", 0.8368, 0.0524, 0.4718], ["O", 0.972, 0.4648, 0.6693], ["Be", 0.2322, 0.1893, 0.7181], ["O", 0.134, 0.229, 0.1726], ["Ca", 0.7414, 0.8107, 0.3703], ["O", 0.3827, 0.9818, 0.1151], ["Be", 0.0515, 0.4089, 0.3392], ["O", 0.832, 0.6393, 0.4615], ["O", 0.8155, 0.14, 0.8119], ["O", 0.3322, 0.152, 0.6143], ["Be", 0.0218, 0.3927, 0.9897], ["O", 0.784, 0.7256, 0.9951], ["O", 0.8583, 0.5207, 0.1039], ["Be", 0.9382, 0.7798, 0.2511], ["O", 0.6301, 0.6957, 0.5174], ["O", 0.2429, 0.3305, 0.7132], ["O", 0.7925, 0.9284, 0.5238], ["O", 0.1707, 0.4781, 0.2865], ["Be", 0.2524, 0.962, 0.3951], ["Ca", 0.785, 0.3117, 0.1076], ["O", 0.826, 0.2928, 0.6354], ["Ca", 0.6597, 0.2883, 0.5226], ["O", 0.4704, 0.4819, 0.0867], ["Be", 0.0316, 0.51, 0.7879], ["Ca", 0.7846, 0.8896, 0.113], ["O", 0.5125, 0.2471, 0.4205], ["O", 0.754, 0.8013, 0.7235], ["O", 0.6507, 0.483, 0.433], ["O", 0.7564, 0.4893, 0.73], ["Be", 0.4089, 0.2068, 0.3551], ["O", 0.9638, 0.3153, 0.2721], ["Ca", 0.8058, 0.5429, 0.9166], ["Ca", 0.924, 0.6558, 0.6483], ["O", 0.3878, 0.2702, 0.2399], ["Ca", 0.9006, 0.8143, 0.8565], ["Ca", 0.2057, 0.6646, 0.3805], ["O", 0.7046, 0.9676, 0.9582], ["Ca", 0.6142, 0.8759, 0.6064], ["O", 0.4748, 0.6244, 0.2785], ["Be", 0.5226, 0.6118, 0.157], ["O", 0.1541, 0.0014, 0.3166], ["Be", 0.8115, 0.043, 0.9088], ["Ca", 0.4997, 0.4236, 0.3063], ["Ca", 0.003, 0.0795, 0.2616], ["Ca", 0.1349, 0.9462, 0.7131], ["O", 0.8269, 0.7108, 0.2152], ["O", 0.3059, 0.8441, 0.3557], ["O", 0.9604, 0.495, 0.3712], ["O", 0.4756, 0.7048, 0.0595], ["O", 0.3057, 0.6391, 0.5457], ["Ca", 0.1517, 0.4903, 0.5928], ["Be", 0.4154, 0.8406, 0.7892], ["O", 0.9671, 0.086, 0.4533], ["O", 0.2955, 0.2758, 0.9958], ["Be", 0.2243, 0.4057, 0.3864], ["Ca", 0.4554, 0.8263, 0.2237], ["O", 0.0552, 0.7334, 0.262], ["O", 0.4871, 0.4849, 0.6781], ["O", 0.1278, 0.0045, 0.0648], ["Ca", 0.4983, 0.2872, 0.0723], ["Ca", 0.4648, 0.0906, 0.7469], ["Ca", 0.5507, 0.0444, 0.0192], ["Be", 0.3913, 0.0791, 0.5271], ["Be", 0.7035, 0.5968, 0.4821], ["Be", 0.8391, 0.8711, 0.6358], ["O", 0.0839, 0.8726, 0.8955], ["O", 0.3425, 0.5964, 0.9304], ["O", 0.4962, 0.7635, 0.7298], ["O", 0.4666, 0.9275, 0.8704], ["Ca", 0.9824, 0.2477, 0.7422], ["O", 0.7571, 0.1489, 0.4352], ["O", 0.1159, 0.3404, 0.4483], ["Be", 0.0422, 0.9541, 0.9799], ["Ca", 0.3323, 0.8309, 0.5653], ["O", 0.6339, 0.9109, 0.2504], ["Be", 0.4652, 0.5803, 0.9775], ["Ca", 0.9193, 0.2722, 0.4582], ["O", 0.1636, 0.5599, 0.7611], ["O", 0.9687, 0.6232, 0.8343], ["Ca", 0.2767, 0.1127, 0.1915], ["Ca", 0.7901, 0.5257, 0.2924], ["O", 0.1961, 0.9437, 0.5251], ["O", 0.9092, 0.9012, 0.2825], ["O", 0.2458, 0.7517, 0.0539], ["O", 0.9618, 0.2823, 0.054], ["O", 0.6631, 0.3927, 0.9931], ["O", 0.5823, 0.5786, 0.9103], ["O", 0.2869, 0.8242, 0.7653], ["O", 0.6335, 0.1822, 0.1506], ["Be", 0.0269, 0.2925, 0.1658], ["Be", 0.7812, 0.641, 0.1068], ["Be", 0.7468, 0.2042, 0.7233], ["O", 0.0273, 0.3848, 0.8641], ["Ca", 0.1119, 0.1805, 0.9892], ["O", 0.3428, 0.4262, 0.4295], ["Ca", 0.6133, 0.7927, 0.9091], ["Ca", 0.2666, 0.3979, 0.1403], ["O", 0.3459, 0.0883, 0.3995], ["O", 0.9648, 0.8552, 0.6539], ["O", 0.6198, 0.2184, 0.7015], ["O", 0.4709, 0.9878, 0.5717], ["Be", 0.8452, 0.4197, 0.6766], ["Be", 0.6079, 0.5022, 0.034], ["O", 0.9231, 0.9987, 0.9659], ["Ca", 0.2291, 0.4224, 0.8748], ["Be", 0.3469, 0.6905, 0.0224], ["Ca", 0.6135, 0.0912, 0.3176], ["Ca", 0.0236, 0.8805, 0.4592], ["Ca", 0.284, 0.9384, 0.9503], ["Ca", 0.0358, 0.571, 0.1651], ["Ca", 0.1588, 0.1404, 0.4987], ["Ca", 0.1882, 0.8656, 0.1891], ["O", 0.0541, 0.6616, 0.5014]]}, "run_times": ["r²SCAN and HSE06 on the channel's crystal in our DFT code (4 atoms): 11 s on 16 vCPUs (Intel Xeon).", "melt, quench and vibrations of the glass with PET-MAD, 6 runs (126 atoms): 2,873 to 4,434 s each on 4 vCPUs (AMD EPYC).", "r²SCAN relaxation of the glass in our DFT code, 6 runs (126 atoms): 297 to 685 s each on 16 vCPUs (Intel Xeon).", "levels of the glass in our DFT code, once with HSE06 and twice with dielectric-dependent PBE0, 6 runs (126 atoms): 255 to 727 s each on 16 vCPUs (Intel Xeon).", "melt and quench of the insulator on the channel with PET-MAD, 10 runs (307 atoms): 1,385 to 1,849 s each on 16 vCPUs (AMD EPYC).", "r²SCAN relaxation of the stack in our DFT code, 10 runs (397 atoms): 502 to 1,401 s each on 16 vCPUs (Intel Xeon)."]}